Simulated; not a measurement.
{"pair": "V–Tc", "atomic_numbers": [23, 43], "series": ["Short-range repulsion between V and another atom", "Short-range repulsion between Tc and another atom"], "about": "The energy of two neutral atoms as they're pushed together, over that of the separate atoms in the same method. It sets how an ion scatters and slows in plasma etching, sputtering and implantation. Each value is that of the lowest electronic state found with the nuclei at rest. A real collision can be too fast to stay in that state, and can eject electrons, and in a solid the neighbours change the last few eV.", "method": "All-electron calculations in PySCF, spin-unrestricted, with scalar relativity (spin-free X2C), Gaussian nuclei, density fitting and no spin–orbit coupling. The basis is Dyall's uncontracted all-electron triple-zeta one, to which we added even-tempered diffuse functions, and d and f functions in its gaps. It has no counterpoise correction. Of the functionals, r²SCAN is the main one, and only ωB97M-V has a term for dispersion.", "search": "At each distance r²SCAN searched the spins and the numbers of filled σ, π, δ and φ orbitals, in the like double-zeta basis, with real orbitals and the symmetry C2v. It moved one electron at a time, tried the neighbouring distances' configurations and orbitals, and tried opposite spins on the two atoms. The other methods ranked up to twelve of its configurations within 2 eV of its lowest, in that basis. Its own lowest few and each of theirs were then run in the triple-zeta basis, where each method gives its lowest. They all start from r²SCAN's orbitals, so they can miss a state that it puts higher or lacks, as where Hartree–Fock would part the two spins further, or slide into another of the same symmetry. No solution's stability was tested, so one may be a saddle point, and too high. For each free atom, up to eight within 2 eV were run in every method. A d-block atom was also run from every high-spin filling of its s and d orbitals, and of their hybrids. Under about 100 eV, Hartree–Fock then made a like search of its own for the pair, and gives the lower of its two results. MP2 and CCSD(T) weren't run on that search's states. Since r²SCAN doesn't keep Tc's d⁵s², every method, with MP2 and CCSD(T), was also run under about 15 eV from the free atoms' Hartree–Fock orbitals, with Tc in that state and any spins opposed, and gives its lowest result.", "correlated_methods": "CCSD(T) is unrestricted MP2 in the triple-zeta basis, plus the difference between CCSD(T) and MP2 in the double-zeta one, without its highest empty orbitals. For the pair it's the lowest over the configurations that are lowest in r²SCAN, ωB97M-V or MP2. A run with an amplitude over 0.6 has broken down, and isn't counted, for the pair or for an atom. CCSD(T) also needs the same Hartree–Fock determinant in both bases. So under 100 eV it isn't given where a jump in the difference between their MP2 correlation energies suggests otherwise, as at about 0.2% of points. MP2 and CCSD(T) correlate the outer 28 of the 66 electrons, and are given only at distances where a gap still lies between those and the rest. In MP2 tests of four heavy pairs that freeze shallow shells, that raised the repulsion by up to 4% at 20 to 110 eV, and by up to 16% at a few eV.", "formulas": "ZBL, Kr–C and Molière aren't calculations of this pair. They're the general screened Coulomb formulas that simulators of sputtering and implantation use, with the last two on Firsov's screening length, as in SDTrimSP's manual (Mutzke et al., report IPP 2019-02).", "numerical_checks": "A sample of 89 pairs was searched again, about twice as widely. Atoms with open d shells are the hardest to search, and there is one such atom in 39 of those pairs, and two in 14. Of the sample's 1845 distances, the second search was over 0.05 eV lower at 5 (at worst by 0.08 eV, for Mg–La at 2.2 Å, or 4% of its energy of 2.11 eV), and the first at 4 (at worst by 0.12 eV, for Br–Zr at 2 Å, or 7.1% of its energy of -1.67 eV). At 24 test geometries of 12 pairs, a much finer grid, exact integrals on the same density, and dropping fewer nearly dependent functions each moved r²SCAN's repulsion by at most 0.004 eV, and at most 0.7%.", "lab_check": "This sort of pair hasn't been checked against measurements, which we have only for pairs of noble gases. Pairs of noble gases missed our check against 26 curves of 14 pairs, which were fitted to the scattering of fast beams between 1954 and 1974, and mostly come from one review (Leonas, Sov. Phys. Usp. 15, 266 (1973)). At the middles of those curves, from 0.4 to 78 eV, r²SCAN's closest approach is off by a mean 5.4% (the mark was 5%, the signed mean is +3.7% and the worst 13%), CCSD(T)'s by 5.4% and the ZBL formula's by 9.7%. In its changes between pairs, of a mean 0.61 Å, r²SCAN is off by 21% (the mark was a third), with the right sign in 219 of the 222 over 0.1 Å.", "doubts": ["CCSD(T) puts the free V atom's configuration that is lowest in r²SCAN 0.3 eV over another. So the two methods' curves end in unlike atoms, and r²SCAN's last few eV are less sure, as are the formulas' errors against them.", "Some of these results are doubtful; see the notes after them."], "free_atoms_in_r²SCAN": {"V": {"spin": 5, "highest_filled_level_eV": -2.8, "spin_in_other_methods": {"ωB97M-V": 3, "Hartree–Fock": 3, "CCSD(T)": 3}}, "Tc": {"spin": 5, "highest_filled_level_eV": -3.62}}, "energies_eV": [{"distance_Å": 0.25, "r²SCAN": 10157.2, "LDA": 10133.1, "PBE0": 10151.4, "ωB97M-V": 10156.3, "Hartree–Fock": 10168.3, "ZBL": 10285.1, "Kr–C": 10100.4, "Molière": 10115.1}, {"distance_Å": 0.3, "r²SCAN": 6733.8, "LDA": 6713.5, "PBE0": 6729.7, "ωB97M-V": 6733.7, "Hartree–Fock": 6747.6, "MP2": 6741.2, "CCSD(T)": 6742.8, "ZBL": 6664.5, "Kr–C": 6587.8, "Molière": 6834.3}, {"distance_Å": 0.35, "r²SCAN": 4493.3, "LDA": 4477.4, "PBE0": 4490.3, "ωB97M-V": 4493.3, "Hartree–Fock": 4503.5, "MP2": 4497.2, "CCSD(T)": 4498.9, "ZBL": 4507.8, "Kr–C": 4474.7, "Molière": 4832.3}, {"distance_Å": 0.4, "r²SCAN": 3126.9, "LDA": 3113.7, "PBE0": 3125.0, "ωB97M-V": 3127.1, "Hartree–Fock": 3137.1, "MP2": 3129.3, "CCSD(T)": 3131.4, "ZBL": 3153.1, "Kr–C": 3135.1, "Molière": 3527.7}, {"distance_Å": 0.45, "r²SCAN": 2246.5, "LDA": 2234.8, "PBE0": 2244.9, "ωB97M-V": 2246.5, "Hartree–Fock": 2256.0, "MP2": 2247.8, "CCSD(T)": 2250.1, "ZBL": 2265.8, "Kr–C": 2251.9, "Molière": 2635.3}, {"distance_Å": 0.5, "r²SCAN": 1648.3, "LDA": 1637.7, "PBE0": 1646.8, "ωB97M-V": 1648.4, "Hartree–Fock": 1656.7, "MP2": 1649.7, "CCSD(T)": 1651.5, "ZBL": 1664.6, "Kr–C": 1651.2, "Molière": 2002.4}, {"distance_Å": 0.6, "r²SCAN": 934.5, "LDA": 926.7, "PBE0": 933.4, "ωB97M-V": 934.7, "Hartree–Fock": 941.5, "MP2": 935.3, "CCSD(T)": 937.0, "ZBL": 946.1, "Kr–C": 933.2, "Molière": 1198.4}, {"distance_Å": 0.7, "r²SCAN": 523.7, "LDA": 516.8, "PBE0": 522.6, "ωB97M-V": 523.4, "Hartree–Fock": 531.0, "MP2": 522.1, "CCSD(T)": 524.7, "ZBL": 566.6, "Kr–C": 555.5, "Molière": 741.2}, {"distance_Å": 0.8, "r²SCAN": 290.0, "LDA": 284.5, "PBE0": 289.3, "ωB97M-V": 289.8, "Hartree–Fock": 296.9, "MP2": 287.9, "CCSD(T)": 290.6, "ZBL": 352.7, "Kr–C": 343.8, "Molière": 468.8}, {"distance_Å": 0.9, "r²SCAN": 163.8, "LDA": 159.1, "PBE0": 163.3, "ωB97M-V": 163.7, "Hartree–Fock": 171.0, "MP2": 161.3, "CCSD(T)": 164.3, "ZBL": 226.3, "Kr–C": 219.1, "Molière": 301.4}, {"distance_Å": 1.0, "r²SCAN": 93.48, "LDA": 89.24, "PBE0": 93.18, "ωB97M-V": 93.56, "Hartree–Fock": 101.4, "MP2": 90.47, "CCSD(T)": 93.88, "ZBL": 148.8, "Kr–C": 142.8, "Molière": 196.3}, {"distance_Å": 1.1, "r²SCAN": 52.52, "LDA": 48.48, "PBE0": 52.41, "ωB97M-V": 52.8, "Hartree–Fock": 61.06, "MP2": 48.76, "CCSD(T)": 52.81, "ZBL": 99.92, "Kr–C": 94.68, "Molière": 129.1}, {"distance_Å": 1.2, "r²SCAN": 27.93, "LDA": 23.96, "PBE0": 28.0, "ωB97M-V": 28.4, "Hartree–Fock": 37.09, "MP2": 23.91, "CCSD(T)": 28.17, "ZBL": 68.35, "Kr–C": 63.61, "Molière": 85.65}, {"distance_Å": 1.3, "r²SCAN": 13.14, "LDA": 9.229, "PBE0": 13.41, "ωB97M-V": 13.83, "Hartree–Fock": 22.96, "MP2": 8.246, "CCSD(T)": 13.27, "ZBL": 47.55, "Kr–C": 43.18, "Molière": 57.21}, {"distance_Å": 1.4, "r²SCAN": 4.516, "LDA": 0.658, "PBE0": 5.001, "ωB97M-V": 5.454, "Hartree–Fock": 14.92, "MP2": -0.652, "CCSD(T)": 4.623, "ZBL": 33.59, "Kr–C": 29.56, "Molière": 38.44}, {"distance_Å": 1.5, "r²SCAN": -0.214, "LDA": -4.03, "PBE0": 0.468, "ωB97M-V": 0.97, "Hartree–Fock": 10.07, "MP2": -7.005, "CCSD(T)": -0.152, "ZBL": 24.06, "Kr–C": 20.37, "Molière": 25.96}, {"distance_Å": 1.6, "r²SCAN": -2.551, "LDA": -6.331, "PBE0": -1.694, "ωB97M-V": -1.122, "Hartree–Fock": 6.989, "MP2": -9.96, "CCSD(T)": -2.461, "ZBL": 17.46, "Kr–C": 14.12, "Molière": 17.61}], "closest_approach": {"about": "The turning point of a head-on collision with that energy in the centre-of-mass frame, by interpolating each method's energies.", "values": [{"energy_eV": 1, "distance_Å": {"r²SCAN": 1.467, "LDA": 1.395, "PBE0": 1.484, "ωB97M-V": 1.499, "MP2": 1.378, "CCSD(T)": 1.469, "ZBL": 2.661, "Kr–C": 2.353, "Molière": 2.366}, "formulas'_errors_in_%_of_r²SCAN's_distance": {"ZBL": 81.4, "Kr–C": 60.4, "Molière": 61.3}, "of_the_methods_but_Hartree–Fock": {"spread_in_%_of_r²SCAN's_distance": 8.2, "against_ZBL": "all stop the atoms closer together"}}, {"energy_eV": 3, "distance_Å": {"r²SCAN": 1.426, "LDA": 1.366, "PBE0": 1.436, "ωB97M-V": 1.446, "MP2": 1.354, "CCSD(T)": 1.427, "ZBL": 2.22, "Kr–C": 2.035, "Molière": 2.068}, "formulas'_errors_in_%_of_r²SCAN's_distance": {"ZBL": 55.7, "Kr–C": 42.8, "Molière": 45.1}, "of_the_methods_but_Hartree–Fock": {"spread_in_%_of_r²SCAN's_distance": 6.5, "against_ZBL": "all stop the atoms closer together"}}, {"energy_eV": 10, "distance_Å": {"r²SCAN": 1.33, "LDA": 1.293, "PBE0": 1.334, "ωB97M-V": 1.339, "Hartree–Fock": 1.502, "MP2": 1.286, "CCSD(T)": 1.332, "ZBL": 1.783, "Kr–C": 1.695, "Molière": 1.748}, "formulas'_errors_in_%_of_r²SCAN's_distance": {"ZBL": 34.1, "Kr–C": 27.4, "Molière": 31.4}, "of_the_methods_but_Hartree–Fock": {"spread_in_%_of_r²SCAN's_distance": 4.0, "against_ZBL": "all stop the atoms closer together"}}, {"energy_eV": 30, "distance_Å": {"r²SCAN": 1.189, "LDA": 1.17, "PBE0": 1.19, "ωB97M-V": 1.192, "Hartree–Fock": 1.243, "MP2": 1.171, "CCSD(T)": 1.191, "ZBL": 1.433, "Kr–C": 1.396, "Molière": 1.463}, "formulas'_errors_in_%_of_r²SCAN's_distance": {"ZBL": 20.5, "Kr–C": 17.4, "Molière": 23.0}, "of_the_methods_but_Hartree–Fock": {"spread_in_%_of_r²SCAN's_distance": 1.8, "against_ZBL": "all stop the atoms closer together"}}, {"energy_eV": 100, "distance_Å": {"r²SCAN": 0.988, "LDA": 0.981, "PBE0": 0.987, "ωB97M-V": 0.988, "Hartree–Fock": 1.003, "MP2": 0.983, "CCSD(T)": 0.989, "ZBL": 1.1, "Kr–C": 1.086, "Molière": 1.162}, "formulas'_errors_in_%_of_r²SCAN's_distance": {"ZBL": 11.3, "Kr–C": 10.0, "Molière": 17.6}, "of_the_methods_but_Hartree–Fock": {"spread_in_%_of_r²SCAN's_distance": 0.8, "against_ZBL": "all stop the atoms closer together"}}, {"energy_eV": 300, "distance_Å": {"r²SCAN": 0.794, "LDA": 0.791, "PBE0": 0.794, "ωB97M-V": 0.794, "Hartree–Fock": 0.798, "MP2": 0.793, "CCSD(T)": 0.795, "ZBL": 0.836, "Kr–C": 0.83, "Molière": 0.901}, "formulas'_errors_in_%_of_r²SCAN's_distance": {"ZBL": 5.2, "Kr–C": 4.5, "Molière": 13.5}, "of_the_methods_but_Hartree–Fock": {"spread_in_%_of_r²SCAN's_distance": 0.4, "against_ZBL": "all stop the atoms closer together"}}, {"energy_eV": 1000, "distance_Å": {"r²SCAN": 0.588, "LDA": 0.587, "PBE0": 0.588, "ωB97M-V": 0.588, "Hartree–Fock": 0.589, "MP2": 0.588, "CCSD(T)": 0.588, "ZBL": 0.59, "Kr–C": 0.587, "Molière": 0.637}, "formulas'_errors_in_%_of_r²SCAN's_distance": {"ZBL": 0.3, "Kr–C": -0.1, "Molière": 8.3}, "of_the_methods_but_Hartree–Fock": {"spread_in_%_of_r²SCAN's_distance": 0.3, "against_ZBL": "all stop the atoms closer together"}}, {"energy_eV": 3000, "distance_Å": {"r²SCAN": 0.406, "LDA": 0.4054, "PBE0": 0.406, "ωB97M-V": 0.406, "Hartree–Fock": 0.4065, "MP2": 0.4061, "CCSD(T)": 0.4063, "ZBL": 0.4073, "Kr–C": 0.4065, "Molière": 0.4274}, "formulas'_errors_in_%_of_r²SCAN's_distance": {"ZBL": 0.3, "Kr–C": 0.1, "Molière": 5.3}, "of_the_methods_but_Hartree–Fock": {"spread_in_%_of_r²SCAN's_distance": 0.2, "against_ZBL": "all stop the atoms closer together"}}]}, "momentum_transfer_cross_section": {"about": "The classical scattering integral of 1 − cos θ over the impact area, at that energy in the centre-of-mass frame, by our own quadrature. A calculated curve counts only where it's positive, so the pair's attraction is left out. The nuclear stopping is the energy that the moving atom loses to one at rest, integrated over the impact area, and so is that area times half its loss in a head-on collision. It's for the elements' mean masses, and leaves out electronic stopping.", "values": [{"energy_eV": 100, "area_Å²": {"r²SCAN": 3.49, "LDA": 3.43, "PBE0": 3.49, "ωB97M-V": 3.49, "MP2": 3.45, "CCSD(T)": 3.5, "ZBL": 4.46, "Kr–C": 4.34, "Molière": 4.89}, "formulas'_errors_in_%_of_r²SCAN's_area": {"ZBL": 27.8, "Kr–C": 24.1, "Molière": 39.9}, "nuclear_stopping": {"V on Tc": {"energy_in_the_laboratory_eV": 152, "eV_Å²": {"r²SCAN": 239.0, "ZBL": 306.0}}, "Tc on V": {"energy_in_the_laboratory_eV": 292, "eV_Å²": {"r²SCAN": 460.0, "ZBL": 587.0}}}}, {"energy_eV": 300, "area_Å²": {"r²SCAN": 2.32, "LDA": 2.3, "PBE0": 2.31, "ωB97M-V": 2.32, "MP2": 2.31, "CCSD(T)": 2.32, "ZBL": 2.65, "Kr–C": 2.61, "Molière": 3.05}, "formulas'_errors_in_%_of_r²SCAN's_area": {"ZBL": 14.4, "Kr–C": 12.6, "Molière": 31.5}, "nuclear_stopping": {"V on Tc": {"energy_in_the_laboratory_eV": 456, "eV_Å²": {"r²SCAN": 476.0, "ZBL": 544.0}}, "Tc on V": {"energy_in_the_laboratory_eV": 877, "eV_Å²": {"r²SCAN": 915.0, "ZBL": 1050.0}}}}, {"energy_eV": 1000, "area_Å²": {"r²SCAN": 1.34, "LDA": 1.33, "PBE0": 1.34, "ωB97M-V": 1.34, "MP2": 1.34, "CCSD(T)": 1.34, "ZBL": 1.38, "Kr–C": 1.36, "Molière": 1.62}, "formulas'_errors_in_%_of_r²SCAN's_area": {"ZBL": 2.8, "Kr–C": 1.8, "Molière": 20.8}, "nuclear_stopping": {"V on Tc": {"energy_in_the_laboratory_eV": 1520, "eV_Å²": {"r²SCAN": 916.0, "ZBL": 942.0}}, "Tc on V": {"energy_in_the_laboratory_eV": 2922, "eV_Å²": {"r²SCAN": 1760.0, "ZBL": 1810.0}}}}, {"energy_eV": 3000, "area_Å²": {"r²SCAN": 0.688, "LDA": 0.686, "PBE0": 0.688, "ωB97M-V": 0.688, "MP2": 0.689, "CCSD(T)": 0.689, "ZBL": 0.687, "Kr–C": 0.684, "Molière": 0.785}, "formulas'_errors_in_%_of_r²SCAN's_area": {"ZBL": -0.1, "Kr–C": -0.6, "Molière": 14.0}, "nuclear_stopping": {"V on Tc": {"energy_in_the_laboratory_eV": 4561, "eV_Å²": {"r²SCAN": 1410.0, "ZBL": 1410.0}}, "Tc on V": {"energy_in_the_laboratory_eV": 8766, "eV_Å²": {"r²SCAN": 2720.0, "ZBL": 2710.0}}}}]}, "electronic_states": {"about": "In r²SCAN. The screening is the energy as a share of the bare nuclei's repulsion. The spin is the excess of electrons with one spin over those with the other, or 2S. Where S² is well over S(S + 1), the determinant mixes several spin states, and its spin needn't be the true ground state's. Other methods' spins are given where their lowest configuration's differs. A dipole is positive if the second atom's end is. The next configuration's energy is over the lowest's, and is given only where one that was run lies within 1 eV. It has to differ in its numbers of σ, π, δ or φ electrons, or of doubly filled orbitals.", "values": [{"distance_Å": 0.25, "screening": 0.178, "electrons": "26 σ, 28 π, 12 δ", "spin": 0, "S²": 0.0, "highest_filled_level_eV": -6.83, "dipole_D": 3.85, "starts_tried": 5}, {"distance_Å": 0.3, "screening": 0.142, "electrons": "28 σ, 26 π, 12 δ", "spin": 2, "S²": 2.04, "highest_filled_level_eV": -5.3, "dipole_D": 1.14, "next_configuration_eV": 0.06, "starts_tried": 14}, {"distance_Å": 0.35, "screening": 0.11, "electrons": "27 σ, 27 π, 12 δ", "spin": 2, "S²": 2.01, "highest_filled_level_eV": -5.49, "dipole_D": 0.94, "next_configuration_eV": 0.63, "starts_tried": 19}, {"distance_Å": 0.4, "screening": 0.0878, "electrons": "27 σ, 28 π, 11 δ", "spin": 2, "S²": 2.01, "highest_filled_level_eV": -5.58, "dipole_D": -0.8, "next_configuration_eV": 0.67, "starts_tried": 20}, {"distance_Å": 0.45, "screening": 0.071, "electrons": "28 σ, 28 π, 10 δ", "spin": 0, "S²": 1.01, "highest_filled_level_eV": -4.59, "dipole_D": -2.77, "spin_in_other_methods": {"LDA": 2, "PBE0": 2, "ωB97M-V": 2, "Hartree–Fock": 2, "MP2": 2, "CCSD(T)": 2}, "next_configuration_eV": 0.93, "starts_tried": 21}, {"distance_Å": 0.5, "screening": 0.0579, "electrons": "28 σ, 28 π, 10 δ", "spin": 0, "S²": 1.01, "highest_filled_level_eV": -2.55, "dipole_D": -4.26, "spin_in_other_methods": {"LDA": 2, "PBE0": 2, "ωB97M-V": 2, "Hartree–Fock": 2, "MP2": 2, "CCSD(T)": 2}, "next_configuration_eV": 0.87, "starts_tried": 19}, {"distance_Å": 0.6, "screening": 0.0394, "electrons": "28 σ, 30 π, 8 δ", "spin": 2, "S²": 2.01, "highest_filled_level_eV": -3.19, "dipole_D": -1.26, "next_configuration_eV": 0.1, "starts_tried": 19}, {"distance_Å": 0.7, "screening": 0.0257, "electrons": "30 σ, 28 π, 8 δ", "spin": 0, "S²": 0.0, "highest_filled_level_eV": -3.78, "dipole_D": -1.76, "starts_tried": 12}, {"distance_Å": 0.8, "screening": 0.0163, "electrons": "30 σ, 28 π, 8 δ", "spin": 0, "S²": 0.0, "highest_filled_level_eV": -3.98, "dipole_D": -1.71, "starts_tried": 10}, {"distance_Å": 0.9, "screening": 0.0104, "electrons": "30 σ, 28 π, 8 δ", "spin": 0, "S²": 0.0, "highest_filled_level_eV": -3.86, "dipole_D": -2.03, "starts_tried": 8}, {"distance_Å": 1.0, "screening": 0.00656, "electrons": "30 σ, 28 π, 8 δ", "spin": 0, "S²": 0.0, "highest_filled_level_eV": -3.77, "dipole_D": -2.2, "starts_tried": 8}, {"distance_Å": 1.1, "screening": 0.00406, "electrons": "30 σ, 28 π, 8 δ", "spin": 0, "S²": 0.0, "highest_filled_level_eV": -3.73, "dipole_D": -2.06, "starts_tried": 8}, {"distance_Å": 1.2, "screening": 0.00235, "electrons": "30 σ, 28 π, 8 δ", "spin": 0, "S²": 0.12, "highest_filled_level_eV": -3.74, "dipole_D": -1.51, "next_configuration_eV": 0.86, "starts_tried": 20}, {"distance_Å": 1.3, "screening": 0.0012, "electrons": "30 σ, 28 π, 8 δ", "spin": 0, "S²": 0.22, "highest_filled_level_eV": -3.84, "dipole_D": -1.04, "next_configuration_eV": 0.8, "starts_tried": 20}, {"distance_Å": 1.4, "screening": 0.000444, "electrons": "30 σ, 28 π, 8 δ", "spin": 0, "S²": 0.22, "highest_filled_level_eV": -3.99, "dipole_D": -0.81, "spin_in_other_methods": {"MP2": 2}, "next_configuration_eV": 0.85, "starts_tried": 20}, {"distance_Å": 1.5, "screening": -2.25e-05, "electrons": "30 σ, 28 π, 8 δ", "spin": 0, "S²": 0.16, "highest_filled_level_eV": -4.15, "dipole_D": -0.67, "next_configuration_eV": 0.97, "starts_tried": 25}, {"distance_Å": 1.6, "screening": -0.000287, "electrons": "30 σ, 28 π, 8 δ", "spin": 0, "S²": 0.13, "highest_filled_level_eV": -4.3, "dipole_D": -0.57, "starts_tried": 26}]}, "convergence_with_the_basis": [{"distance_Å": 0.4, "r²SCAN_eV": {"double_zeta": 3156.4, "triple_zeta": 3126.9, "quadruple_zeta": 3123.3}, "triple_over_quadruple_in_%": 0.1}, {"distance_Å": 0.8, "r²SCAN_eV": {"double_zeta": 294.8, "triple_zeta": 290.0, "quadruple_zeta": 289.0}, "triple_over_quadruple_in_%": 0.4}, {"distance_Å": 1.2, "r²SCAN_eV": {"double_zeta": 28.56, "triple_zeta": 27.93, "quadruple_zeta": 27.75}, "triple_over_quadruple_in_%": 0.6}, {"distance_Å": 1.4, "r²SCAN_eV": {"double_zeta": 4.715, "triple_zeta": 4.516, "quadruple_zeta": 4.477}, "triple_over_quadruple_in_%": 0.9}], "against_VASP": {"about": "How close VASP's PAW files can come. These are other runs than those above: r²SCAN without spin and with Fermi smearing of 0.3 eV, for the pair and its atoms, so that both codes treat spin and occupations alike. The values are free energies. VASP had its PBE-made files, a cubic box of 11 Å and the stated cutoff. Its error is against PySCF with all electrons, and includes those of its frozen cores, its overlapping spheres, its cutoff and its box, and that of PySCF's basis. The box's reached 3.5% in tests with Cs, at 3 eV. VASP's error is given as a percentage only where the all-electron repulsion is over 3 eV. A null is a run that didn't converge or finish, as VASP's may not where its spheres overlap far.", "values": [{"distance_Å": 0.9, "all_electrons_eV": 158.8, "VASP_eV": {"V and Tc at 400 eV": 13.39, "V_pv and Tc_pv at 400 eV": 201.2, "V_sv_GW and Tc_sv_GW at 900 eV": 203.1}, "error_in_%": {"V and Tc at 400 eV": -91.6, "V_pv and Tc_pv at 400 eV": 26.6, "V_sv_GW and Tc_sv_GW at 900 eV": 27.9}}, {"distance_Å": 1.0, "all_electrons_eV": 88.48, "VASP_eV": {"V and Tc at 400 eV": -0.32, "V_pv and Tc_pv at 400 eV": 112.8, "V_sv_GW and Tc_sv_GW at 900 eV": 108.9}, "error_in_%": {"V and Tc at 400 eV": -100.4, "V_pv and Tc_pv at 400 eV": 27.5, "V_sv_GW and Tc_sv_GW at 900 eV": 23.1}}, {"distance_Å": 1.1, "all_electrons_eV": 47.51, "VASP_eV": {"V and Tc at 400 eV": -7.344, "V_pv and Tc_pv at 400 eV": 59.29, "V_sv_GW and Tc_sv_GW at 900 eV": 55.44}, "error_in_%": {"V and Tc at 400 eV": -115.5, "V_pv and Tc_pv at 400 eV": 24.8, "V_sv_GW and Tc_sv_GW at 900 eV": 16.7}}, {"distance_Å": 1.2, "all_electrons_eV": 22.9, "VASP_eV": {"V and Tc at 400 eV": -10.52, "V_pv and Tc_pv at 400 eV": 28.94, "V_sv_GW and Tc_sv_GW at 900 eV": 25.84}, "error_in_%": {"V and Tc at 400 eV": -145.9, "V_pv and Tc_pv at 400 eV": 26.4, "V_sv_GW and Tc_sv_GW at 900 eV": 12.8}}, {"distance_Å": 1.3, "all_electrons_eV": 8.124, "VASP_eV": {"V and Tc at 400 eV": -11.65, "V_pv and Tc_pv at 400 eV": 11.95, "V_sv_GW and Tc_sv_GW at 900 eV": 9.191}, "error_in_%": {"V and Tc at 400 eV": -243.4, "V_pv and Tc_pv at 400 eV": 47.0, "V_sv_GW and Tc_sv_GW at 900 eV": 13.1}}, {"distance_Å": 1.4, "all_electrons_eV": -0.484, "VASP_eV": {"V and Tc at 400 eV": -11.75, "V_pv and Tc_pv at 400 eV": 2.321, "V_sv_GW and Tc_sv_GW at 900 eV": -0.146}}, {"distance_Å": 1.5, "all_electrons_eV": -5.21, "VASP_eV": {"V and Tc at 400 eV": -11.39, "V_pv and Tc_pv at 400 eV": -3.141, "V_sv_GW and Tc_sv_GW at 900 eV": -5.122}}, {"distance_Å": 1.6, "all_electrons_eV": -7.544, "VASP_eV": {"V and Tc at 400 eV": -10.84, "V_pv and Tc_pv at 400 eV": -6.134, "V_sv_GW and Tc_sv_GW at 900 eV": -7.518}}, {"distance_Å": 1.8, "all_electrons_eV": -8.539, "VASP_eV": {"V and Tc at 400 eV": -9.493, "V_pv and Tc_pv at 400 eV": -8.082, "V_sv_GW and Tc_sv_GW at 900 eV": -8.525}}, {"distance_Å": 2.0, "all_electrons_eV": -7.615, "VASP_eV": {"V and Tc at 400 eV": -7.953, "V_pv and Tc_pv at 400 eV": -7.517, "V_sv_GW and Tc_sv_GW at 900 eV": -7.606}}, {"distance_Å": 2.2, "all_electrons_eV": -6.259, "VASP_eV": {"V and Tc at 400 eV": -6.39, "V_pv and Tc_pv at 400 eV": -6.235, "V_sv_GW and Tc_sv_GW at 900 eV": -6.25}}]}, "notes_on_the_results": {"doubts": ["r²SCAN's lowest free Tc atom has a hybrid of s and dz², where Hartree–Fock's and CCSD(T)'s is d⁵s². So their curves end in unlike atoms, and r²SCAN's last few eV are less sure, as are the formulas' errors against them.", "At 1.2, 1.3, 1.4, 1.5, 1.6 Å a coupled-cluster amplitude is over 0.25, so one determinant describes the pair poorly, and MP2 and CCSD(T) are less sure there.", "At 1.2, 1.3, 1.4, 1.5, 1.6 Å MP2 is over 1.5 eV and over 10% from CCSD(T), so its second order isn't enough there."]}, "run_times": ["a free atom's levels in PySCF, in r²SCAN and then Hartree–Fock, to choose its frozen core, 2 runs (1 atoms): 5 to 6 s each on 16 vCPUs (AMD EPYC).", "all-electron runs of a free atom in PySCF: a search of its configurations in r²SCAN, and then LDA, PBE0, ωB97M-V, Hartree–Fock, MP2 and CCSD(T), 2 runs (1 atoms): 128 to 179 s each on 16 vCPUs (AMD EPYC).", "all-electron runs of the pair at each distance in PySCF: a search of its configurations in r²SCAN, and then LDA, PBE0, ωB97M-V, Hartree–Fock, MP2 and CCSD(T) (2 atoms): 4,841 s on 32 vCPUs (AMD EPYC).", "a search of the pair's configurations, in all-electron Hartree–Fock in PySCF (2 atoms): 2,159 s on 16 vCPUs (Intel Xeon).", "all-electron runs of a free atom in PySCF, from each high-spin filling of its s and d orbitals: r²SCAN, LDA, PBE0, ωB97M-V, Hartree–Fock, MP2 and CCSD(T), 2 runs (1 atoms): 87 to 650 s each on 16 vCPUs (Intel Xeon).", "all-electron runs of the pair in PySCF, in each method, from its free atoms' Hartree–Fock orbitals (2 atoms): 3,364 s on 16 vCPUs (Intel Xeon).", "all-electron r²SCAN single points without spin in PySCF, of the pair and its atoms (2 atoms): 212 s on 16 vCPUs (AMD EPYC)."]}